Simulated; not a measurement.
{"formula": "PuNi", "space_group": "Cmcm", "property": "plasma frequency and Fermi velocity", "method": {"name": "r²SCAN", "program": "The DFT code and BoltzTraP2 26.3.1", "known_error": "In our tests on 28 metals, its plasma frequencies missed the measured ones by 13% in the median and were mostly too high, most of all in the magnets Fe and FeSn, at 1.7 and 2.6 times the measured."}, "notes": ["BoltzTraP2 interpolated the bands from 430 irreducible k-points. The sums over the Fermi surface are at 300 K, without spin–orbit coupling. The plasma frequency is Drude's, unscreened. All electrons are taken to have one mean free path λ, which isn't calculated. Correlations that make electrons heavier are left out.", "In reality an actinide's 5f bands are much changed by spin–orbit coupling and by correlation, which are left out, so these figures are only a rough guide wherever those bands reach the Fermi level.", "These are the figures of the magnetic order that is given, and can change much with that order.", "The remaining notes are on the crystal's structure and ground state.", "A partly filled 5f shell has several states in r²SCAN, and a calculation can end in one that is up to 0.1 eV per atom above the lowest, with another gap and another ranking of the magnetic orders. In our tests, r²SCAN's volumes for metals with moments on plutonium ran from 6% too small to 10% too large.", "The ground state's moments on plutonium are the spins alone, without the orbital moments that spin–orbit coupling brings. The real moments on plutonium, and their order, may be quite different, and in many such metals they vanish.", "DFT can miss strong correlation in the 5f bands of plutonium, so the real states at the Fermi level may be quite different.", "r²SCAN can give a metal moments that are too large, or that the real one lacks, and can choose the wrong order."], "structure": {"cell": {"a": 3.66, "b": 11.001, "c": 3.897}, "sites": [["Pu", "4c", 0, 0.1458, 0.25], ["Ni", "4c", 0, 0.4326, 0.25]], "relaxed_in": "r²SCAN", "starting_structure": "a calculated one from the Materials Project"}, "values": {"plasma_frequency_eV": 4.01, "rms_fermi_velocity_1e5_m_per_s": 2.82, "resistivity_times_mean_free_path_1e-16_ohm_m2": 11.1, "lowest_plasma_frequency_eV": 3.5, "highest_plasma_frequency_eV": 4.3, "resistivity_times_mean_free_path_along_best_axis_1e-16_ohm_m2": 10.2, "resistivity_times_mean_free_path_along_worst_axis_1e-16_ohm_m2": 12.1, "spin_polarisation_of_current_percent": -38}, "ground_state": {"method": "r²SCAN", "program": "dft", "energy_above_hull_meV_per_atom": 29, "magnetic_order": "ferromagnetic"}, "notes_on_the_results": {"notes": ["The plasma frequency is 4.30 eV along c, 4.17 along a and 3.50 along b, with a root mean square of 4.01.", "The resistivity times λ is 10.2 × 10⁻¹⁶ Ω m² along a, 11.1 along c and 12.1 along b, with a harmonic mean of 11.1.", "The mean plasma frequency is 2.24 eV for the majority spin and 3.32 eV for the minority spin, which add in squares. In these sums the two spins have 1.29 and 0.22 states per eV and atom, with root-mean-square velocities of 1.71 and 6.08 × 10⁵ m/s. With one relaxation time, the current's spin polarisation is 38%, in favour of the minority spin."]}, "run_times": {"this_property": ["r²SCAN single point with band energies, 3 runs (4 atoms, 2,700 k-points, spin-polarised): from 84 s (bands at 156 k-points) to 1.7 min (bands at 320 k-points) on 16 vCPUs (AMD EPYC), summing to 4.6 min.", "BoltzTraP2, band interpolation and Boltzmann transport, 2 runs (4 atoms): 10 s (10 bands, 156 irreducible k-points) and 12 s (11 bands, 430 irreducible k-points) on 4 vCPUs (Intel Xeon).", "Together these used 75 vCPU-minutes."]}}